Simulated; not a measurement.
{"formula": "Cs3NaHg2Cl8", "space_group": "P-3m1", "property": "relaxed structure and formation energy", "method": {"name": "r²SCAN+rVV10", "program": "dft"}, "notes": ["A learned potential took the relaxation's first steps, and DFT finished it. No distortion of lower symmetry was looked for, except any that an order of spins or orbitals brings, so the crystal may be unstable against one.", "The values with spin–orbit coupling rest on a further run, with no atom moved. All the others leave it out.", "The hull is built from a list of measured and predicted phases of these elements, in the same method. Most of those were relaxed by a learned potential and then loosely by DFT, which in a few left the potential's cell as it was.", "A label such as Cs1 counts that element's sites, in the structure's order.", "The formation energy is relative to bcc Cs, bcc Na, solid Hg and Cl₂ molecules.", "Our list of phases has no other structure of this formula, so none was compared.", "The gap of a halide in r²SCAN+rVV10 is typically 25 to 35% too narrow, by our tests."], "structure": {"cell": {"a": 7.347, "c": 9.777}, "sites": [["Cs", "1a", 0, 0, 0], ["Cs", "2d", "1/3", "2/3", 0.392], ["Na", "1b", 0, 0, 0.5], ["Hg", "2d", "1/3", "2/3", 0.8116], ["Cl", "2d", "1/3", "2/3", 0.0562], ["Cl", "6i", 0.1612, 0.8388, 0.6814]], "relaxed_in": "r²SCAN+rVV10", "before_relaxation": {"source": "a calculated one from the Alexandria database", "space_group": "P-3m1", "cell": {"a": 7.669, "c": 9.95}, "sites": [["Cs", "1a", 0, 0, 0], ["Cs", "2d", "1/3", "2/3", 0.383], ["Na", "1b", 0, 0, 0.5], ["Hg", "2d", "1/3", "2/3", 0.8008], ["Cl", "2d", "1/3", "2/3", 0.045], ["Cl", "6i", 0.1628, 0.8372, 0.6786]]}}, "values": {"formation_energy_eV_per_atom": -1.677, "energy_above_hull_meV_per_atom": 39, "cohesive_energy_eV_per_atom": 2.78, "band_gap_eV": 3.3, "gap_is_direct": true, "least_direct_gap_eV": 3.3, "density_g_per_cm3": 4.02, "volume_Å3_per_atom": 32.65, "magnetic_order": "none", "formation_energy_with_spin_orbit_eV_per_atom": -1.676, "band_gap_with_spin_orbit_eV": 3.25, "least_direct_gap_with_spin_orbit_eV": 3.25, "dimensions_of_bonding": 3, "is_polar": false, "nearest_neighbours_Å": {"Hg–Cl": 2.39, "Na–Cl": 2.71, "Cs–Cl": 3.28}, "neighbours": {"Cs1": "12 Cl (6 at 3.73 and 6 at 4.28 Å) [CsCl₁₂ icosahedron]", "Cs2": "10 Cl (1 at 3.28, 3 at 3.58 and 6 at 3.74 Å)", "Na": "6 Cl at 2.71 Å [NaCl₆ octahedron, angles 82 to 98°]", "Hg": "4 Cl (1 at 2.39 and 3 at 2.53 Å) [HgCl₄ tetrahedron, angles 97 to 120°]", "Cl1": "1 Hg at 2.39 Å and 4 Cs (1 at 3.28 and 3 at 4.28 Å)", "Cl2": "1 Hg at 2.53 Å, 1 Na at 2.71 Å and 4 Cs (1 at 3.58, 1 at 3.73 and 2 at 3.74 Å)"}, "lowest_mixture_of_other_formulas": [{"formula": "Cs3Hg2Cl7", "space_group": "I4/mmm", "share_of_atoms": 0.857, "formation_energy_eV_per_atom": -1.645, "structure_is_from": "Alexandria"}, {"formula": "NaCl", "space_group": "Fm-3m", "share_of_atoms": 0.143, "formation_energy_eV_per_atom": -2.147, "structure_is_from": "the Materials Project"}], "energy_above_that_mixture_meV_per_atom": 39}, "notes_on_the_results": {"notes": ["Through its 6 Cl, Na shares corners with 6 Hg. Through its 4 Cl, Hg shares corners with 3 Na. That count leaves out Cs.", "No moments survive from a start with parallel spins.", "The band gap is direct, at Γ."], "on_the_method": {"known_error": "On compounds with a large volume per atom in our tests, it missed measured formation enthalpies by 0.06 eV per atom and volumes by 1.7% on average. Its competing phases and elements may have used any of our builds. Put on one zero, their energies agreed within 0.13 meV per atom in nine of ten, but about one magnetic run in fifty ended in another state."}}, "run_times": {"relaxation_and_ground_state": ["The learned potential PET-MAD, first guess at the structure, which DFT may not use (14 atoms): 13 s on 4 vCPUs (Intel Xeon).", "r²SCAN+rVV10 single point, 3 runs (14 atoms): from 8 s (18 k-points) to 20 s (100 k-points) on 4 vCPUs, summing to 39 s.", "r²SCAN+rVV10 relaxation (14 atoms, 18 k-points, 7 steps): 34 s on 4 vCPUs (Intel Xeon).", "r²SCAN+rVV10 single point with band energies (14 atoms, 18 k-points, bands at 24 k-points): 9 s on 16 vCPUs (Intel Xeon).", "r²SCAN+rVV10 single point with band energies (14 atoms, 18 k-points, bands at 3 k-points): 7 s on 4 vCPUs (AMD EPYC).", "r²SCAN+rVV10+SOC single point with band energies (14 atoms, 18 k-points, bands at 7 k-points): 12 s on 16 vCPUs (Intel Xeon).", "Together these used 12 vCPU-minutes."]}}